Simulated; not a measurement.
{"material": "amorphous In₆₀Sn₄₀ oxide", "family": "amorphous oxide semiconductors", "design": {"base": "In", "second": "Sn", "second_percent": 40, "third": null, "third_percent": 0, "fourth": null, "fourth_percent": 0}, "nominal_atomic_percent": {"In": 22.22, "O": 62.96, "Sn": 14.81}, "method": "One cell of this glass, which learned potentials quenched from the melt and DFT then relaxed. One cell's values scatter about the glass's. Springs kept the hot anions from pairing. So fast a quench leaves more disorder than a real glass has, and the composition may really crystallise or unmix. VASP then calculated the cells in r²SCAN+rVV10 at one k-point, without spin. A cell counts as relaxed if no force is over 0.15 eV/Å. A learned potential proposes how the ions follow a strain or a field, and directions in which it slides are pinned. That can leave one cell's modulus a fifth too high. The moduli are Voigt's averages, an upper bound. Neighbours are counted within 1.32 times the cation's usual distance to its three nearest anions, and their means are over the cations. The mean bond length averages each kind of bond's median. The formation energy is from the elements' crystals and molecules, whose runs had their own cutoff and k-meshes, with no correction. The electrons' responses are plain r²SCAN's. ε∞ is from our DFT code, by perturbation theory on a 3×3×3 mesh, with the cells as VASP had relaxed them. The ions' part of κ is VASP's, with Born charges from a finite field at one k-point. The spectrum is VASP's, of independent electrons on a 3×3×3 mesh, with the empty bands raised by HSE06's shift. Tauc's line is fitted where α is 30,000 to 200,000 per cm, and no gap is given where it ends well below the cells' lowest transitions. The index is at 633 nm, from our DFT code's ε∞, with that spectrum's dispersion.", "check_against_measurements": {"summary": "Against measurements on dense films and bulk glasses of oxides and oxynitrides, this method's mean error, and its root-mean-square error in a change, were: density 1% low and 5% (45 cases); Young's modulus 18% low and 21% (29 cases); index 1% high and 3% (34 cases); dielectric constant κ 3% low and 37% (76 cases); Tauc gap 13% low and 23% (31 cases, and 1 with no value). Over amorphous materials of all sorts, they were 1% high and 2% for 50 bond lengths, and 1% high and 13% for 53 coordination numbers. No formation energy or thermal conductivity was compared. Those cases had ε∞ from VASP's finite field at one k-point, so the index and κ with our DFT code's ε∞ haven't been compared with measurements.", "properties": {"density": {"bar": "met", "least_change_taken_as_resolved": "12%"}, "Young's modulus": {"bar": "missed, with an error in a change of 21% (23% among films), against a bar of 11% and 64% for predicting no change", "least_change_taken_as_resolved": "26%"}, "refractive index": {"bar": "missed, with an error in a change of 4.1% among films, against a bar of 3.5% and 19% for predicting no change", "least_change_taken_as_resolved": "7%"}, "dielectric constant κ": {"bar": "missed, with an error in a change of 37% (45% among films), against a bar of 15% and 90% for predicting no change", "least_change_taken_as_resolved": "57%"}, "mean bond length": {"bar": "missed, with an error in a change of 2.7% among films, against a bar of 2% and 22% for predicting no change", "least_change_taken_as_resolved": "4%"}, "mean coordination number": {"bar": "missed, with an error in a change of 13% (15% among films), against a bar of 10% and 69% for predicting no change", "least_change_taken_as_resolved": "17%"}}}, "atoms_in_the_cell": {"In": 22, "O": 61, "Sn": 14}, "density_g_per_cm3": 6.885, "youngs_modulus_gpa": 136.043, "mean_coordination": 5.778, "mean_bond_length_angstrom": 2.123, "formation_energy_ev_per_atom": -1.801, "static_dielectric_constant": 15.742, "refractive_index": 2.188, "bulk_modulus_gpa": 132.675, "shear_modulus_gpa": 51.178, "electronic_dielectric_constant": 4.484, "hse06_gap_between_levels_at_gamma_ev": 2.115, "failures": [], "structure_from_the_learned_potential": {"cubic_cell_side_angstrom": 10.767, "positions_angstrom": {"In": [[2.342, 3.252, 3.31], [1.691, 7.726, 4.617], [1.493, 9.776, 8.604], [7.681, 10.501, 2.576], [7.228, 2.246, 10.564], [1.527, 2.729, 9.933], [9.588, 4.969, 9.697], [8.804, 2.532, 4.813], [4.322, 4.252, 0.643], [9.335, 7.423, 7.968], [5.455, 2.395, 3.152], [3.908, 4.561, 6.009], [7.458, 5.113, 1.897], [9.409, 5.737, 4.34], [0.646, 0.092, 3.203], [2.204, 1.648, 6.231], [3.918, 10.481, 3.825], [4.021, 0.491, 0.816], [9.024, 8.073, 1.02], [4.071, 9.192, 6.816], [1.082, 5.671, 1.552], [2.605, 6.274, 9.072]], "O": [[3.068, 5.104, 2.185], [8.552, 1.283, 1.12], [5.956, 3.055, 9.073], [10.721, 8.929, 7.435], [3.816, 2.697, 7.175], [4.744, 4.197, 4.043], [2.932, 4.297, 9.951], [0.227, 9.345, 4.558], [4.064, 7.889, 2.224], [3.042, 0.16, 7.606], [5.668, 5.985, 1.433], [8.513, 3.965, 3.256], [6.11, 3.333, 1.338], [7.246, 1.375, 3.856], [2.484, 5.428, 7.255], [0.451, 6.223, 5.209], [4.701, 1.389, 4.914], [8.078, 9.127, 7.338], [0.979, 9.568, 10.645], [5.408, 0.248, 2.355], [7.66, 5.75, 8.5], [0.79, 3.031, 7.861], [9.712, 4.09, 5.801], [1.212, 7.556, 2.542], [8.857, 3.448, 8.373], [2.006, 3.642, 5.35], [0.213, 0.787, 6.438], [5.516, 5.168, 7.186], [7.049, 8.695, 1.586], [5.821, 0.157, 7.548], [3.905, 9.251, 0.047], [3.423, 6.47, 4.882], [8.523, 6.943, 5.868], [8.222, 9.492, 4.498], [5.83, 0.562, 10.119], [9.342, 6.969, 10.112], [0.469, 4.137, 2.833], [6.399, 6.701, 3.953], [2.466, 10.266, 2.183], [8.524, 0.844, 6.251], [6.932, 2.846, 6.016], [2.176, 1.236, 4.142], [6.398, 8.368, 9.587], [8.521, 3.917, 0.465], [8.81, 9.603, 10.205], [3.197, 1.469, 9.978], [8.285, 1.092, 8.989], [9.805, 9.857, 1.948], [0.522, 1.615, 1.023], [5.641, 7.842, 6.858], [10.06, 1.657, 3.432], [9.146, 6.388, 2.29], [4.642, 6.477, 9.928], [2.84, 8.218, 8.203], [0.293, 4.147, 0.181], [2.896, 9.312, 5.144], [0.27, 0.877, 9.234], [5.664, 9.699, 5.105], [1.752, 6.919, 0.036], [10.708, 5.83, 8.124], [3.641, 2.417, 1.864]], "Sn": [[9.906, 2.947, 1.816], [6.463, 0.776, 5.688], [9.86, 1.773, 7.825], [7.055, 3.961, 7.623], [10.157, 0.122, 0.173], [2.279, 8.539, 1.118], [4.588, 1.51, 8.547], [7.262, 10.122, 8.974], [4.543, 6.174, 3.296], [5.394, 7.973, 0.631], [9.702, 9.889, 5.958], [0.721, 4.74, 6.599], [6.959, 8.075, 5.286], [5.915, 6.728, 8.438]]}}, "structure_relaxed_by_dft": {"cubic_cell_side_angstrom": 10.759, "positions_angstrom": {"In": [[2.328, 3.232, 3.296], [1.686, 7.716, 4.621], [1.5, 9.771, 8.605], [7.673, 10.49, 2.58], [7.22, 2.247, 10.558], [1.523, 2.723, 9.925], [9.593, 4.963, 9.698], [8.787, 2.531, 4.808], [4.314, 4.26, 0.628], [9.328, 7.42, 7.972], [5.453, 2.397, 3.136], [3.907, 4.552, 5.994], [7.456, 5.107, 1.894], [9.396, 5.728, 4.345], [0.645, 0.089, 3.193], [2.207, 1.637, 6.213], [3.924, 10.462, 3.813], [4.019, 0.494, 0.81], [9.027, 8.064, 1.027], [4.069, 9.186, 6.812], [1.069, 5.674, 1.568], [2.591, 6.262, 9.058]], "O": [[3.063, 5.098, 2.181], [8.546, 1.282, 1.118], [5.944, 3.057, 9.067], [10.718, 8.922, 7.435], [3.817, 2.692, 7.161], [4.773, 4.203, 4.032], [2.93, 4.281, 9.926], [0.238, 9.341, 4.566], [4.064, 7.891, 2.231], [3.04, 0.159, 7.595], [5.674, 5.989, 1.423], [8.497, 3.958, 3.257], [6.106, 3.338, 1.328], [7.237, 1.373, 3.854], [2.488, 5.425, 7.239], [0.451, 6.208, 5.2], [4.686, 1.397, 4.9], [8.069, 9.123, 7.332], [0.97, 9.555, 10.64], [5.412, 0.242, 2.345], [7.645, 5.758, 8.511], [0.782, 3.028, 7.856], [9.697, 4.083, 5.804], [1.2, 7.561, 2.545], [8.847, 3.451, 8.373], [2.005, 3.634, 5.337], [0.215, 0.785, 6.437], [5.507, 5.166, 7.178], [7.045, 8.693, 1.573], [5.813, 0.162, 7.541], [3.9, 9.244, 0.039], [3.423, 6.462, 4.877], [8.513, 6.93, 5.877], [8.233, 9.475, 4.489], [5.821, 0.564, 10.114], [9.352, 6.963, 10.113], [0.458, 4.132, 2.843], [6.398, 6.704, 3.95], [2.468, 10.262, 2.174], [8.515, 0.845, 6.249], [6.918, 2.845, 6.023], [2.177, 1.225, 4.129], [6.385, 8.364, 9.576], [8.517, 3.912, 0.467], [8.798, 9.595, 10.196], [3.175, 1.445, 9.956], [8.271, 1.098, 8.978], [9.795, 9.846, 1.954], [0.528, 1.607, 1.035], [5.638, 7.838, 6.843], [10.051, 1.653, 3.439], [9.15, 6.375, 2.293], [4.633, 6.461, 9.925], [2.842, 8.208, 8.197], [0.302, 4.141, 0.194], [2.909, 9.292, 5.134], [0.253, 0.885, 9.232], [5.676, 9.703, 5.088], [1.771, 6.904, 0.047], [10.707, 5.825, 8.122], [3.638, 2.418, 1.844]], "Sn": [[9.897, 2.939, 1.82], [6.445, 0.789, 5.687], [9.845, 1.777, 7.816], [7.048, 3.969, 7.624], [10.144, 0.12, 0.176], [2.274, 8.534, 1.118], [4.577, 1.51, 8.539], [7.253, 10.117, 8.968], [4.543, 6.168, 3.292], [5.387, 7.971, 0.63], [9.701, 9.884, 5.957], [0.722, 4.733, 6.595], [6.963, 8.076, 5.28], [5.896, 6.727, 8.427]]}}, "run_times": ["r²SCAN response to a field in our DFT code, 4 runs (97 to 100 atoms): 28 s each on one H100."]}